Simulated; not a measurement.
{"formula": "Bi4MgS7", "space_group": "Cm", "property": "band gap", "method": {"name": "HSE06, without phonons or spin–orbit coupling, but for the values that name the coupling", "program": "dft", "known_error": "In our tests on 56 compounds of Tl, Pb or Bi, HSE06 without spin–orbit coupling missed the measured gap by 0.5 eV on average, and was usually too wide."}, "notes": ["The change that spin–orbit coupling makes to the gap is from HSE06 made self-consistent with it.", "The gap with the coupling is the one to compare with measurement.", "In our tests on 16 gaps under 4 eV, HSE06 with the coupling was 0.2 eV narrower than measured on average, and it can be 1 eV narrower in an ionic crystal.", "Coordinates of k are in the reciprocal axes of the conventional cell."], "values": {"band_gap_eV": 1.79, "gap_type": "direct", "valence_top_at": "zone-boundary point k = (1, 0, −0.5)", "conduction_bottom_at": "zone-boundary point k = (1, 0, −0.5)", "least_direct_gap_eV": 1.79, "band_gap_with_spin_orbit_eV": 0.93, "least_direct_gap_with_spin_orbit_eV": 0.93}, "structure": {"cell": {"a": 12.886, "b": 3.947, "c": 12.023, "beta": 105.45}, "sites": [["Bi", "2a", 0, 0, 0], ["Bi", "2a", 0.1488, 0, 0.4322], ["Bi", "2a", 0.3107, 0, 0.1561], ["Bi", "2a", 0.6603, 0, 0.7467], ["Mg", "2a", 0.8982, 0, 0.5737], ["S", "2a", 0.0268, 0, 0.7719], ["S", "2a", 0.2847, 0, 0.6383], ["S", "2a", 0.3425, 0, 0.9466], ["S", "2a", 0.528, 0, 0.5348], ["S", "2a", 0.6608, 0, 0.0412], ["S", "2a", 0.7701, 0, 0.3745], ["S", "2a", 0.9664, 0, 0.2128]], "relaxed_in": "r²SCAN+rVV10", "starting_structure": "a calculated one from the Alexandria database"}, "ground_state": {"method": "r²SCAN+rVV10", "program": "dft", "energy_above_hull_meV_per_atom": 18, "band_gap_eV": 1.48, "band_gap_with_spin_orbit_eV": 0.68, "magnetic_order": "none"}, "run_times": {"this_property": ["HSE06 single point with band energies, 2 runs (12 atoms): 29 s (25 k-points, bands at 2 k-points) and 64 s (81 k-points, bands at 9 k-points) on 16 vCPUs (AMD EPYC).", "HSE06+SOC single point with band energies (12 atoms, 25 k-points, bands at 2 k-points): 3.3 min on 16 vCPUs (AMD EPYC).", "Together these used 78 vCPU-minutes."]}}